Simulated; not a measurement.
{"formula": "Rb2TiSe3", "space_group": "Cmcm", "property": "relaxed structure and formation energy", "method": {"name": "r²SCAN+rVV10", "program": "dft"}, "notes": ["A learned potential took the relaxation's first steps, and DFT finished it. No distortion of lower symmetry was looked for, except any that an order of spins or orbitals brings, so the crystal may be unstable against one.", "The hull is built from a list of measured and predicted phases of these elements, in the same method. Most of those were relaxed by a learned potential and then loosely by DFT, which in a few left the potential's cell as it was.", "In our tests the cohesive energies of 22 transition metals missed by 0.4 eV per atom on average, and a compound carries its elements' errors in proportion.", "A label such as Se1 counts that element's sites, in the structure's order.", "The formation energy is relative to bcc Rb, ω-Ti (lower in r²SCAN+rVV10 than its usual form) and trigonal Se."], "caution": "Some of these results are doubtful; see the notes after them.", "structure": {"cell": {"a": 12.277, "b": 9.053, "c": 6.788}, "sites": [["Rb", "8g", 0.1535, 0.1671, 0.25], ["Ti", "4c", 0, 0.5827, 0.25], ["Se", "4c", 0, 0.8419, 0.25], ["Se", "8e", 0.3608, 0, 0]], "relaxed_in": "r²SCAN+rVV10", "before_relaxation": {"source": "a calculated one from the Alexandria database", "space_group": "C2/c", "cell": {"a": 12.749, "b": 9.114, "c": 6.876, "beta": 92.38}, "sites": [["Rb", "8f", 0.1562, 0.1649, 0.2305], ["Ti", "4e", 0, 0.5826, 0.25], ["Se", "4e", 0, 0.8417, 0.25], ["Se", "8f", 0.1351, 0.4898, 0.5]]}}, "values": {"formation_energy_eV_per_atom": -1.465, "energy_above_hull_meV_per_atom": 0, "cohesive_energy_eV_per_atom": 3.91, "band_gap_eV": 1.08, "gap_is_direct": true, "least_direct_gap_eV": 1.08, "density_g_per_cm3": 4.01, "volume_Å3_per_atom": 31.44, "magnetic_order": "none", "dimensions_of_bonding": 3, "is_polar": false, "nearest_neighbours_Å": {"Ti–Se": 2.35, "Rb–Se": 3.41}, "neighbours": {"Rb": "7 Se at 3.41 to 3.88 Å and 1 Rb at 3.77 Å [1 more Se at 4.54 Å]", "Ti": "5 Se (1 at 2.35 and 4 at 2.52 Å) [TiSe₅ square pyramid]", "Se1": "1 Ti at 2.35 Å and 6 Rb (2 at 3.50 and 4 at 3.88 Å)", "Se2": "2 Ti at 2.52 Å (95° apart) and 4 Rb (2 at 3.41 and 2 at 3.46 Å)"}, "shortest_distances_of_other_pairs_Å": {"Ti–Ti": 3.71}, "lowest_mixture_of_other_formulas": [{"formula": "Rb4TiSe4", "space_group": "P2_1/c", "share_of_atoms": 0.75, "formation_energy_eV_per_atom": -1.473, "structure_is_by_analogy": true}, {"formula": "TiSe2", "space_group": "P-3m1", "share_of_atoms": 0.25, "formation_energy_eV_per_atom": -1.304, "structure_is_from": "the Materials Project"}], "energy_above_that_mixture_meV_per_atom": -34}, "notes_on_the_results": {"notes": ["The crystal's relaxation began in space group C2/c with 12 atoms in the primitive cell, and ended within 0.03 Å of the higher symmetry of space group Cmcm.", "Through its 5 Se, Ti shares edges with 2 Ti. That count leaves out Rb.", "Another structure of this formula, one from Alexandria in space group C2/c, lies 1 meV per atom above the crystal, which counts as a tie, and has nearly the same volume.", "No moments survive from a start with parallel spins.", "The band gap is direct, at the zone-boundary point k = (1, 0, 0). Here k is in the reciprocal axes of the conventional cell.", "At its size, the gap in r²SCAN+rVV10 is typically 20 to 40% too narrow, by our tests, and can be under half the real one."], "on_the_method": {"known_error": "On compounds with a large volume per atom in our tests, it missed measured formation enthalpies by 0.06 eV per atom and volumes by 1.7% on average. Its competing phases and elements may have used any of our builds. Put on one zero, their energies agreed within 0.13 meV per atom in nine of ten, but about one magnetic run in fifty ended in another state."}}, "run_times": {"relaxation_and_ground_state": ["The learned potential PET-MAD, first guess at the structure, which DFT may not use (12 atoms): 18 s on 4 vCPUs (AMD EPYC).", "r²SCAN+rVV10 single point (12 atoms, 24 k-points, spin-polarised): 21 s on 4 vCPUs (Intel Xeon).", "r²SCAN+rVV10 relaxation, 3 runs (12 atoms): from 16 s (24 k-points, 8 steps) to 29 s (30 k-points, 8 steps) on 4 vCPUs (Intel Xeon 6975P-C), summing to 67 s.", "r²SCAN+rVV10 single point with band energies, 2 runs (12 atoms, 30 k-points): 11 s (bands at 5 k-points) and 22 s (bands at 74 k-points) on 4 vCPUs (Intel Xeon).", "Together these used 9.3 vCPU-minutes."]}}